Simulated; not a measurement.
{"formula": "Y2O3", "space_group": "Ia-3", "property": "a dopant's or impurity's charge states, levels and formation energy", "of": {"defect": "H on O's site"}, "series": ["Guests on O's site in Y2O3 (Ia-3)", "H on O's site in different crystals"], "results": {"r²SCAN": {"method": {"name": "r²SCAN supercell at one k-point, searched from several starting structures in PBEsol, corrected for its size, and set against HSE06's band edges, with the energies of the states that are stable or nearly so from a larger supercell of 160 atoms", "program": "VASP 6.6.1 for the supercells and the alignment of the band edges, and our DFT code for the host's permittivities, gap in HSE06 and competing phases, with our own scripts for the search, the relaxations and the size correction", "known_error": "As it's run here, 16 levels of single donors were 0.12 eV from measured ones on average, or 39% of their mean depth. It gave no value for 4 more, which may be the harder ones. The tests of the method as it's run here weren't blind: the calculation, and our rules for which values count, were refined after results on those cases had been seen, though nothing was fitted to them. With earlier builds and no larger supercell, a blind test missed our pass mark on 20 donors, whose depths were 0.15 eV from measured ones on average (75% of the mean depth). Formation energies were checked only for 8 interstitial 3d metals in Si, and were 0.43 eV (16%) from measured ones on average, and mostly too low.", "formation_energies": "They are VASP's, all lowered by 0.11 eV, which is our DFT code's difference from it on single points at a charge of +1, each with its own elements. That is because VASP's PAW files here are lighter."}, "values": {"host_band_gap_in_HSE06_eV": 5.65, "stable_charges": null, "transition_levels": [{"charges": "+1/0", "above_valence_band_eV": null, "below_conduction_band_eV": null}, {"charges": "0/-1", "above_valence_band_eV": null, "below_conduction_band_eV": null}], "formation_energy_with_fermi_level_at_valence_band_top_eV": {"+1": -3.97, "0": null, "-1": 5.83, "-2": 11.56, "-3": 17.29}, "formation_energy_with_fermi_level_in_mid_gap_eV": -1.14, "growth_for_these_energies": {"favours_the_defect": "most", "chemical_potentials_from_elements_at_0_K_eV": {"H": -1.21, "O": -6.46}, "in_equilibrium_with": ["elemental Y", "solid YH₂ from the Materials Project"]}, "unpaired_electrons": {"+1": 0, "0": 1, "-1": 0}}, "bader_charges": {"method": "Bader's partition of r²SCAN's density in our DFT code, on VASP's structures and spins, in units of e. They are usually much smaller than formal charges.", "doubt": "For this defect, or for many in silicon, our DFT code warned of the partition, or left some electrons in basins without a nucleus. So all these charges may be far off.", "by_the_cell's_charge": {"+1": {"guest": -0.74, "atom_that_it_replaces": -1.47, "nearest_neighbours": [{"element": "Y", "count": 4, "mean_charge": 2.18, "in_the_perfect_crystal": 2.21}, {"element": "O", "count": 1, "mean_charge": -1.47, "in_the_perfect_crystal": -1.47}]}, "−1": {"guest": -0.71, "atom_that_it_replaces": -1.47, "nearest_neighbours": [{"element": "Y", "count": 4, "mean_charge": 2.1, "in_the_perfect_crystal": 2.21}, {"element": "O", "count": 5, "mean_charge": -1.47, "in_the_perfect_crystal": -1.47}]}}}, "second_code": {"method": "Our DFT code repeated the stable states in r²SCAN as single points on VASP's structures and spins, with its own PAW files and its own energies of the elements. It then searched each for a lower electronic state, with the spin free and the atoms held. The structures, the band edges, any change in a larger supercell and any hydrogen-like estimate are taken from the first calculation, so those aren't checked. For a localised carrier only the closed shell at its structure was repeated, since its energy is taken from that.", "formation_energy_from_the_elements_in_mid_gap": {"VASP_eV": 4.22, "dft_eV": 4.12, "difference_as_percent": -2.6}, "search_by_charge": {"+1": "It found no state more than 0.05 eV lower.", "−1": "It found no state more than 0.05 eV lower."}}}, "HSE06": {"method": {"name": "HSE06 supercell at one k-point, with the atoms relaxed from where r²SCAN left them after a search in PBEsol, and corrected for its size, with r²SCAN's changes of energy in a larger supercell of 160 atoms", "program": "Our DFT code, after the semilocal runs in VASP 6.6.1, with our own scripts for the search, the relaxations and the size correction", "known_error": "As it's run here, 19 levels of single donors were 0.10 eV from measured ones on average, or 32% of their mean depth. It gave no value for 1 more, which may be the harder ones. The tests of the method as it's run here weren't blind: the calculation, and our rules for which values count, were refined after results on those cases had been seen, though nothing was fitted to them. With an earlier build of VASP, no larger supercell and the atoms held, a blind test missed our pass mark on 20 donors, whose depths were 0.13 eV from measured ones on average (59% of the mean depth)."}, "values": {"host_band_gap_eV": 5.65, "stable_charges": [1, -1], "further_charges_may_be_stable": true, "transition_levels": [{"charges": "+1/-1", "above_valence_band_eV": 4.92, "below_conduction_band_eV": 0.73}]}}, "DD-RSH-CAM": {"method": {"name": "DD-RSH-CAM supercell at one k-point, with the atoms relaxed from where r²SCAN left them after a search in PBEsol, and corrected for its size, with r²SCAN's changes of energy in a larger supercell of 160 atoms", "program": "Our DFT code, after the semilocal runs in VASP 6.6.1, with our own scripts for the search, the relaxations and the size correction", "known_error": "As it's run here, 20 levels of single donors were 0.15 eV from measured ones on average, or 50% of their mean depth, and mostly too deep. The tests of the method as it's run here weren't blind: the calculation, and our rules for which values count, were refined after results on those cases had been seen, though nothing was fitted to them. With an earlier build of VASP, no larger supercell and the atoms held, a blind test missed our pass mark on 17 donors, whose depths were 0.19 eV from measured ones on average (79% of the mean depth)."}, "values": {"host_band_gap_eV": 7.08, "stable_charges": [1, -1], "further_charges_may_be_stable": true, "transition_levels": [{"charges": "+1/-1", "above_valence_band_eV": 5.97, "below_conduction_band_eV": 1.11}]}}}, "agreement": "The functionals HSE06 and DD-RSH-CAM agree that this defect can turn positive (a donor level) or negative (an acceptor level), and that it is stable at a charge of +1 and −1. A level counts here however deep it is, and needn't dope the crystal. Further charges may be stable in each. The defect has no settled list of charges in r²SCAN. The one level that can be compared is (+1/−1): HSE06 and DD-RSH-CAM put it 87% and 84% of the way up their gaps, and differ by 3% of the gap. Levels that aren't settled in r²SCAN are left out of this comparison, and may differ more. These results aren't independent: the hybrids start from r²SCAN's structures and spins, or from each other's, and try no other charge, and r²SCAN takes HSE06's band edges.", "formation_energy_from_the_elements_in_mid_gap": {"about": "The guest comes from its element at 0 K, and any atom that it replaces returns to its own, so no compound limits their chemical potentials. The Fermi level is in the middle of HSE06's gap, and each method has its own lowest charge there. The elements have r²SCAN's structures and magnetic orders in each method, but for weak moments and moves worth under 0.05 eV, and any change that r²SCAN found in a larger supercell is added in each. Unless it's noted otherwise, the r²SCAN and rev-vdW-DF2 values are VASP's, shifted by our DFT code's difference from it on single points in r²SCAN. The HSE06 value comes from the same code and supercells as its levels, with no dispersion forces. The rev-vdW-DF2 value comes from single points in VASP on r²SCAN's structures and spins, at each charge within 0.5 eV of the lowest in r²SCAN. HSE06's and rev-vdW-DF2's formation energies haven't been checked against measurements.", "r²SCAN": {"program": "VASP, shifted towards our DFT code", "charge": 1, "energy_eV": 4.12}, "HSE06": {"program": "our DFT code", "charge": 1, "energy_eV": 3.86, "by_charge_with_fermi_level_at_valence_band_top_eV": {"+1": 1.03, "−1": 10.88}}, "rev-vdW-DF2": {"program": "VASP, shifted towards our DFT code", "charge": 1, "energy_eV": 4.18}, "agreement": {"on_the_sign": "they agree", "spread_eV": 0.32, "spread_as_percent_of_the_mean_size": 8}}, "explaining_quantities": {"about": "These are for the first supercell, and the charges that came out stable, except those whose energy is only an estimate. Each functional relaxes from the last one's structure, and stops once it's predicted to gain under 8 meV more (16 in r²SCAN, after its first step), so distances may be a few hundredths of an Å off its own minimum, or still the last one's. One k-point can split bonds that should be equal, by as much as 6% for a soft centre in a narrow gap, and so a splitting of that size doesn't show a real distortion. A guest's move off its site may be false too. Orbitals are Kohn–Sham ones at the supercell's one k-point, which misses the band edges, and count from that functional's own valence-band top with no correction for the cell's charge, so they aren't transition levels. The nearest atoms needn't all be bonded.", "host_band_edges_on_r²SCAN's_structure_with_the_mean_potentials_aligned": {"r²SCAN": {"valence_band_top_eV": 0.0, "conduction_band_bottom_eV": 4.67}, "HSE06": {"valence_band_top_eV": -0.74, "conduction_band_bottom_eV": 4.92}}, "host_static_permittivity_in_r²SCAN_principal_values": [12.8, 12.8, 12.8], "r²SCAN": {"moments_and_shares": "within VASP's atomic spheres", "nearest_atoms_of_the_replaced_atom_Å": {"Y": [2.25, 2.27, 2.28, 2.33]}, "by_charge": {"+1": {"is_settled": false, "nearest_atoms_Å": {"Y": [2.33, 2.36, 2.38, 2.44], "O": [2.84, 2.86, 2.87, 2.89]}, "guest_off_its_site_Å": 0.03, "largest_move_of_a_host_atom_Å": 0.11, "the_cell's_moment_μB": 0, "highest_filled_orbital": {"eV": -0.06, "percent_on_the_guest": 0}, "lowest_empty_orbital": {"eV": 4.64, "percent_on_the_guest": 0}}, "0": {"is_settled": false, "nearest_atoms_Å": {"Y": [2.28, 2.28, 2.38, 2.44], "O": [2.79, 2.85]}, "guest_off_its_site_Å": 0.17, "largest_move_of_a_host_atom_Å": 0.12, "percent_of_the_trapped_carrier_on_the_guest": 1}, "-1": {"is_settled": false, "nearest_atoms_Å": {"Y": [2.27, 2.29, 2.36, 2.38], "O": [2.54, 2.54, 2.59, 2.6, 2.69]}, "guest_off_its_site_Å": 2.3, "largest_move_of_a_host_atom_Å": 0.2, "the_cell's_moment_μB": 0, "highest_filled_orbital": {"eV": 3.58, "percent_on_the_guest": 1}, "lowest_empty_orbital": {"eV": 4.96, "percent_on_the_guest": 0}}}}, "HSE06": {"moments_and_shares": "Hirshfeld's and Voronoi's, in our DFT code", "nearest_atoms_of_the_replaced_atom_Å": {"Y": [2.25, 2.27, 2.28, 2.33]}, "by_charge": {"+1": {"nearest_atoms_Å": {"Y": [2.35, 2.38, 2.41, 2.45], "O": [2.84, 2.85, 2.87, 2.9]}, "guest_off_its_site_Å": 0.03, "largest_move_of_a_host_atom_Å": 0.13, "the_cell's_moment_μB": 0, "highest_filled_orbital": {"eV": -0.05, "percent_on_the_guest": 4}, "lowest_empty_orbital": {"eV": 5.73, "percent_on_the_guest": 16}}, "-1": {"nearest_atoms_Å": {"Y": [2.28, 2.3, 2.34, 2.37], "O": [2.53, 2.54, 2.59, 2.6, 2.67]}, "guest_off_its_site_Å": 2.32, "largest_move_of_a_host_atom_Å": 0.2, "the_cell's_moment_μB": 0, "highest_filled_orbital": {"eV": 4.04, "percent_on_the_guest": 8}, "lowest_empty_orbital": {"eV": 5.95, "percent_on_the_guest": 3}}}}, "DD-RSH-CAM": {"moments_and_shares": "Hirshfeld's and Voronoi's, in our DFT code", "nearest_atoms_of_the_replaced_atom_Å": {"Y": [2.26, 2.27, 2.28, 2.32]}, "by_charge": {"+1": {"nearest_atoms_Å": {"Y": [2.35, 2.4, 2.42, 2.46], "O": [2.84, 2.85, 2.87, 2.91]}, "guest_off_its_site_Å": 0.05, "largest_move_of_a_host_atom_Å": 0.14, "the_cell's_moment_μB": 0, "highest_filled_orbital": {"eV": -0.01, "percent_on_the_guest": 17}, "lowest_empty_orbital": {"eV": 7.22, "percent_on_the_guest": 16}}, "-1": {"nearest_atoms_Å": {"Y": [2.29, 2.31, 2.34, 2.37], "O": [2.54, 2.55, 2.6, 2.61, 2.67]}, "guest_off_its_site_Å": 2.33, "largest_move_of_a_host_atom_Å": 0.2, "the_cell's_moment_μB": 0, "highest_filled_orbital": {"eV": 4.65, "percent_on_the_guest": 8}, "lowest_empty_orbital": {"eV": 7.43, "percent_on_the_guest": 2}}, "-2": {"is_settled": false, "nearest_atoms_Å": {"Y": [2.3, 2.3, 2.34, 2.36], "O": [2.54, 2.56, 2.6, 2.62, 2.67]}, "guest_off_its_site_Å": 2.33, "largest_move_of_a_host_atom_Å": 0.21, "the_cell's_moment_μB": 1, "moment_on_the_guest_μB": 0.0, "highest_filled_orbital": {"eV": 4.84, "percent_on_the_guest": 1}, "lowest_empty_orbital": {"eV": 7.39, "percent_on_the_guest": 2}}, "-3": {"is_settled": false, "nearest_atoms_Å": {"Y": [2.29, 2.29, 2.34, 2.37], "O": [2.55, 2.56, 2.6, 2.63, 2.67]}, "guest_off_its_site_Å": 2.32, "largest_move_of_a_host_atom_Å": 0.2, "the_cell's_moment_μB": 2, "moment_on_the_guest_μB": 0.0, "highest_filled_orbital": {"eV": 4.88, "percent_on_the_guest": 3}, "lowest_empty_orbital": {"eV": 7.38, "percent_on_the_guest": 2}}}}}, "structure": {"host": {"relaxed_in": "r²SCAN", "relaxed_by": "our DFT code", "cell": {"a": 10.609}, "sites": [["Y", "8a", 0, 0, 0], ["Y", "24d", 0.2826, 0, 0.25], ["O", "48e", 0.0983, 0.1408, 0.6299]], "starting_structure": "a measured one from the Crystallography Open Database"}, "defect_in_r²SCAN": {"supercell_vectors_Å": [[0.0, 0.0, -10.609], [0.0, 10.609, 0.0], [10.609, 0.0, 0.0]], "the_16_nearest_atoms_from_the_guest_by_charge_Å": {"+1, not settled": [["Y", -1.07, 1.19, 1.7], ["Y", 1.7, 0.82, -1.42], ["Y", -1.07, -1.59, -1.42], ["Y", 1.32, -1.56, 1.33], ["O", 0.36, -0.46, -2.78], ["O", 0.46, -0.13, 2.82], ["O", 2.83, -0.45, 0.12], ["O", 0.46, -2.84, -0.31], ["O", -2.04, 2.26, 0.02], ["O", 0.47, 2.41, -2.4], ["O", -2.41, -0.46, 2.45], ["O", -2.52, -0.15, -2.39], ["O", -2.4, -2.54, 0.12], ["O", 2.79, 2.42, -0.32], ["O", 0.34, 2.76, 2.45], ["Y", -1.03, 1.14, -3.66]], "0, not settled": [["Y", -0.87, 1.36, 1.6], ["Y", -0.97, -1.47, -1.45], ["Y", 1.41, -1.42, 1.3], ["Y", 1.74, 1.01, -1.37], ["O", 0.56, -2.71, -0.35], ["O", 0.45, -0.33, -2.79], ["O", 0.57, 0.02, 2.81], ["O", 2.94, -0.32, 0.09], ["O", -2.0, 2.4, -0.01], ["O", -2.3, -0.33, 2.4], ["O", -2.32, -2.43, 0.09], ["O", -2.42, -0.03, -2.44], ["O", 0.59, 2.55, -2.48], ["O", 0.12, -2.87, 2.55], ["O", 0.45, 2.95, 2.52], ["O", 2.99, 2.55, -0.41]], "-1, not settled": [["Y", -1.39, -1.02, 1.48], ["Y", 1.18, -1.36, -1.41], ["Y", 1.48, 1.45, 1.12], ["Y", -1.34, 1.44, -1.34], ["O", -0.07, 0.56, 2.47], ["O", 2.49, 0.17, -0.46], ["O", -2.59, 0.07, -0.04], ["O", 0.08, 0.17, -2.59], ["O", -0.06, 2.69, 0.07], ["O", 0.06, -2.36, 2.76], ["O", 2.45, -2.7, 0.05], ["O", 2.8, 0.03, 2.46], ["O", -0.08, -2.71, -2.9], ["Y", 0.87, -3.78, 1.21], ["O", -2.94, 0.18, 2.81], ["O", -2.8, 0.5, -2.92]]}}}, "notes": {"on all the methods": ["Charges from +1 to −3 were calculated, in a supercell of 80 atoms whose images lie 10.6 Å apart. There, at one mean-value k-point, away from Γ, VASP relaxed 73 defect structures with PBEsol, and then, with r²SCAN, the best at each charge that the defect held. A relaxation stops, often at its first step in the second functional, once it is predicted to gain under 4 meV more in the first or 8 meV in the second (16 after its first step), and that gain is counted. One that runs out of steps may have up to 50 meV left. The size correction (after Kumagai and Oba) uses a static permittivity of 12.8. Of the structures in PBEsol, 32 began from random distortions, at charges of +1, 0, −1 and −2. Where PBEsol left other forms near the best there, the lowest few were relaxed in r²SCAN too. Last, seven in PBEsol began from the best structure of a nearby charge, which led to a lower state at a charge of −3. That stage, with its finds carried to nearby charges, lowered the first supercell's own state by 0.66 eV at −3.", "Only the nearest neighbours are listed, so longer bonds may be left out.", "Every value leaves out spin–orbit coupling, which in r²SCAN hardly changes the host's gap.", "The host was relaxed with its symmetry kept. On a coarser k-mesh that both codes took, VASP's gap with the supercell's PAW files differs from our DFT code's in HSE06 by −0.007 eV (−0.1%), and in DD-RSH-CAM by −0.018 eV (−0.3%).", "DD-RSH-CAM's share of exact exchange comes from the electronic permittivity in r²SCAN, and wasn't made self-consistent. Fitted to the screening in the random-phase approximation on r²SCAN's bands, its inverse range is 1.37 Å⁻¹.", "The search can still miss a lower structure. In 91 settled defects of a random sample, twelve further random starting structures at each charge that they held lowered the least energy at some Fermi level by over 0.1 eV in 11, in r²SCAN's first supercell. The median of those falls was 0.4 eV (17% of the gap), and the largest 1.9 eV. Counting unstable charges too, 27 of 424 states fell by over 0.1 eV. This record's values include no such further random structures.", "To scale any error here, 0.1 eV is 1.8% of this crystal's gap in HSE06. The tests and other runs of ours that the methods' notes cite mostly used earlier builds of the programs."], "on r²SCAN": ["Aligned by the mean electrostatic potential, HSE06's valence-band top lies 0.74 eV below r²SCAN's, and its conduction-band bottom 0.24 eV above r²SCAN's, whose gap is 4.67 eV with the supercell's settings. Unless it is said below, a deep level stays put while those edges move, so its depth changes by that edge's shift.", "With r²SCAN, VASP also relaxed the states that are stable or nearly so in a larger supercell, of 160 atoms whose images lie 15.0 Å apart, and corrected them likewise. That changed their energies by 0.00 eV at +1, +0.01 eV at 0, 0.00 eV at 0 with the electron trapped, +0.01 eV at −1, +0.20 eV at −2 and +0.29 eV at −3. The results include those changes, while the structures and the relaxation that follows a capture are the first cell's. Any other charge takes the change of the nearest one that was repeated without a trapped carrier. Counting from the valence-band top, the first cell alone gave (+1/0) at 4.64 eV; (0/−1) unsettled at 5.15 eV; (−1/−2) at 5.53 eV; (−2/−3) at 5.65 eV. Not all of that is settled.", "The charges' crossing (+1/−1) lies 4.90 eV above the valence-band top.", "At a charge of +1, it has 4 Y at 2.33 to 2.44 Å and 1 O at 2.84 Å, where O had 4 Y at 2.25 to 2.33 Å and 1 O at 2.93 Å. At a charge of −1, it has 4 Y at 2.27 to 2.38 Å and 5 O at 2.54 to 2.69 Å, where O had 4 Y at 2.25 to 2.33 Å (of which 2 Y are now 4.06 to 4.32 Å away), and lies 2.3 Å off the site. At a charge of 0 the defect has the localised electron. It is shared by two Y, which close from 4.18 to 3.98 Å and hold 26% and 20% of its orbital.", "The following capture's numbers are only for information, and aren't settled, since the energy of one of its two charges isn't. At a charge of 0 the defect can capture a hole from the valence-band top, which frees 4.64 eV. The atoms then move, by 2.4 amu^½ Å in mass-weighted distance, and give 1.05 eV to phonons, so the emission peaks at 3.59 eV. Of that relaxation, 0.33 eV is the correction for the cell's size, mostly for the ions' polarisation beyond it. The motion and its forces are only those within the cell. By the forces that set off that motion, the phonons' mean energy is 59 meV, and so the Huang–Rhys factor is 18. That makes the band 0.59 eV wide at half its height in the cold, and 0.65 eV at 300 K. The two states' parabolas cross 3.1 eV up, which is the classical barrier to capture without light. Any error in HSE06's gap passes into these energies.", "At a charge of 0 the electron is loosely trapped. In our tests such ones came out up to 1.1 eV deeper than in HSE06, so that charge's energy and levels aren't settled.", "These numbers aren't settled, and are only for information. The charges that came out stable are +1, 0 and −1. With the Fermi level at the valence-band top, the formation energy came out at 0.67 eV at a charge of 0. A localised carrier's energy is from an orbital of the distorted cell without it, and moves with its band edge from r²SCAN to HSE06. Counted from the valence-band top, the runs put the level (+1/0) at 4.64 eV and the level (0/−1) at 5.16 eV.", "H₂ and O₂ are taken as no richer than at 1000 K and 1 bar, and all else is at 0 K. With the Fermi level less than 3.97 eV above the valence-band top its energy is below zero, so it would form until it had pushed the Fermi level back.", "HSE06 often makes so wide a gap too narrow, by a few tenths of an eV or, in the widest, by over 2 eV, so levels may lie further from one edge or both than is given, and one just inside the true gap may be missed. The edges' error also passes into the formation energies of charged states, and of those with a shallow or localised carrier.", "The chemical potentials rest on energies at 0 K in r²SCAN, by our DFT code, of the elements, the host and any competing phases, each relaxed within its symmetry and searched for lower magnetic states in small cells. Those phases were picked from lists of known and predicted crystals by earlier calculations and learned potentials' estimates, so one may have been missed. Unmeasured cells that seem to be only the host with a little of the guest weren't counted.", "At a charge of −1 it has moved so far that it is really an interstitial beside a vacancy."], "on HSE06": ["Our DFT code then relaxed the perfect cell and seven of the defect's structures in HSE06, on the same lattice. The perfect cell's atoms hardly moved. The valence-band top and the gap of 5.65 eV are HSE06's by our DFT code for the crystal's own cell, whose atoms were relaxed likewise, but on a k-mesh and with its symmetry kept. That hardly changed the gap.", "At each structure's end our DFT code searched for a lower electronic state, with the net spin free. The atoms were held in that search, so it can miss a state that is lower only once they have moved. For the states that count it found none more than 0.03 eV lower.", "With r²SCAN, VASP also relaxed the states that are stable or nearly so in a larger supercell, of 160 atoms whose images lie 15.0 Å apart, and corrected them likewise. That changed their energies by 0.00 eV at +1, 0.00 eV at 0, +0.01 eV at −1, +0.20 eV at −2 and +0.29 eV at −3. HSE06 wasn't run in that cell, and its energies at those charges are given the same changes. Any other charge takes the change of the nearest one that was repeated without a trapped carrier. Where its own electron is spread and not trapped, that state takes the change of the one without it.", "As the Fermi level rises through the gap, the defect's charge goes from +1 to −1. (+1/−1) lies 4.92 eV above the valence-band top and 0.73 eV below the conduction-band bottom. It takes more than one electron at once, but there the charge 0 lies 0.01 eV higher, so near that a negative U isn't shown.", "Counting from the valence-band top, the study from r²SCAN's energies, in the same gap, has (+1/0) at 4.64 eV; (0/−1) unsettled at 5.16 eV. That study's energy at a charge of 0 isn't plain r²SCAN's, whose self-interaction tends to spread a carrier. The trapped electron's energy is taken from its orbital, as calculated in the same structure without that carrier. Not all of that study's levels are settled.", "At a charge of +1, it has 4 Y at 2.35 to 2.45 Å and 2 O at 2.84 Å, where O had 4 Y at 2.25 to 2.33 Å and 2 O at 2.92 Å. At a charge of −1, it has 4 Y at 2.28 to 2.37 Å and 5 O at 2.53 to 2.67 Å, where O had 4 Y at 2.25 to 2.33 Å (of which 2 Y are now 4.08 to 4.34 Å away), and lies 2.3 Å off the site.", "The defect's own relaxation in HSE06 gained 0.02 eV at +1, 0.01 eV at 0, 0.00 eV at −1, 0.00 eV at −2 and 0.00 eV at −3. With self-interaction taken out, the study in r²SCAN traps an electron 1.01 eV from the conduction-band bottom, at a charge of 0. Methods can differ by half an eV or more on such a carrier, even on one structure.", "The following capture's numbers are only for information, and aren't settled, since one of its two states isn't counted as stable. At a charge of −1 the defect can capture a hole from the valence-band top, which frees 4.91 eV. The atoms then rearrange, by 3.1 amu^½ Å in mass-weighted distance, and give 0.98 eV to phonons, so the emission peaks at 3.93 eV. Of that relaxation, 0.34 eV is the correction for the cell's size, mostly for the ions' polarisation beyond it. The motion and its forces are only those within the cell. An atom moves by 1.5 Å or more, even to the nearest copy of the final structure. Any error in HSE06's gap passes into these energies. So this capture's relaxation probably includes a step from one well to another, which one pair of parabolas doesn't describe, and no phonon energy, Huang–Rhys factor, barrier or width is given. This capture is at the level (0/−1), 4.91 eV above the valence-band top and 0.74 eV below the conduction-band bottom. That isn't among the levels above, since the state at a charge of 0 misses being stable by 0.01 eV where it comes nearest. In that state, with one unpaired electron and 67% of the atoms' spin on four Y, it has 4 Y at 2.27 to 2.47 Å, where O had 4 Y at 2.25 to 2.33 Å.", "HSE06 often makes so wide a gap too narrow, by a few tenths of an eV or, in the widest, by over 2 eV, so levels may lie further from one edge or both than is given, and one just inside the true gap may be missed.", "At a charge of −1 it has moved so far that it is really an interstitial beside a vacancy."], "on DD-RSH-CAM": ["Our DFT code then relaxed the perfect cell and seven of the defect's structures in DD-RSH-CAM, on the same lattice. The perfect cell's atoms moved by up to 0.01 Å, which gained 0.03 eV, and the defect's structures were given the same moves beforehand. The valence-band top and the gap of 7.08 eV are DD-RSH-CAM's by our DFT code for the crystal's own cell, whose atoms were relaxed likewise, but on a k-mesh and with its symmetry kept. That hardly changed the gap. DD-RSH-CAM's share of exact exchange falls from 100% at short range to 27% at long range, which is the inverse of the crystal's electronic permittivity, and is half way between at 0.3 Å.", "A charge more negative than −1 would be unusual for this defect, and isn't counted. Its last electrons may be trapped on the host's atoms beside it.", "At each structure's end our DFT code searched for a lower electronic state, with the net spin free. The atoms were held in that search, so it can miss a state that is lower only once they have moved. For the states that count it found none more than 0.03 eV lower.", "With r²SCAN, VASP also relaxed the states that are stable or nearly so in a larger supercell, of 160 atoms whose images lie 15.0 Å apart, and corrected them likewise. That changed their energies by 0.00 eV at +1, 0.00 eV at 0, +0.01 eV at −1, +0.20 eV at −2 and +0.29 eV at −3. DD-RSH-CAM wasn't run in that cell, and its energies at those charges are given the same changes. Any other charge takes the change of the nearest one that was repeated without a trapped carrier. Where its own electron is spread and not trapped, that state takes the change of the one without it.", "As the Fermi level rises through the gap, the defect's charge seems to go from +1 to −1, then −2, then −3. (+1/−1) lies 5.97 eV above the valence-band top and 1.11 eV below the conduction-band bottom. It takes more than one electron at once, but there the charge 0 lies 0.02 eV higher, so near that a negative U isn't shown. (−1/−2) isn't settled, and came out 6.81 eV above the valence-band top and 0.27 eV below the conduction-band bottom. (−2/−3) isn't settled, and came out 6.84 eV above the valence-band top and 0.24 eV below the conduction-band bottom.", "Counting from the valence-band top, the study from r²SCAN's energies, in HSE06's gap of 5.7 eV, has (+1/0) at 4.64 eV; (0/−1) unsettled at 5.16 eV. That puts (+1/0) 1.01 eV below HSE06's conduction-band bottom. That study's energy at a charge of 0 isn't plain r²SCAN's, whose self-interaction tends to spread a carrier. The trapped electron's energy is taken from its orbital, as calculated in the same structure without that carrier. Not all of that study's levels are settled.", "At a charge of +1, it has 4 Y at 2.35 to 2.46 Å and 2 O at 2.84 Å, where O had 4 Y at 2.26 to 2.32 Å and 2 O at 2.91 Å. At a charge of −1, it has 4 Y at 2.29 to 2.37 Å and 5 O at 2.54 to 2.67 Å, where O had 4 Y at 2.26 to 2.32 Å (of which 2 Y are now 4.09 to 4.35 Å away), and lies 2.3 Å off the site. At a charge of −2, with one unpaired electron and 71% of the atoms' spin on four Y, it has 4 Y at 2.30 to 2.36 Å and 5 O at 2.54 to 2.67 Å, where O had 4 Y at 2.26 to 2.32 Å (of which 2 Y are now 4.09 to 4.38 Å away), and lies 2.3 Å off the site. At a charge of −3, with two unpaired electrons and 70% of the atoms' spin on eight Y, it has 4 Y at 2.29 to 2.37 Å and 5 O at 2.55 to 2.67 Å, where O had 4 Y at 2.26 to 2.32 Å (of which 2 Y are now 4.09 to 4.36 Å away), and lies 2.3 Å off the site.", "The defect's own relaxation in DD-RSH-CAM gained 0.04 eV at +1, 0.01 eV at 0, 0.02 eV at −1, 0.02 eV at −2 and 0.02 eV at −3. With self-interaction taken out, the study in r²SCAN traps an electron 1.01 eV from the conduction-band bottom, at a charge of 0. Methods can differ by half an eV or more on such a carrier, even on one structure.", "The following capture's numbers are only for information, and aren't settled, since one of its two states isn't counted as stable. At a charge of −1 the defect can capture a hole from the valence-band top, which frees 5.95 eV. The atoms then rearrange, by 3.1 amu^½ Å in mass-weighted distance, and give 1.01 eV to phonons, so the emission peaks at 4.94 eV. Of that relaxation, 0.35 eV is the correction for the cell's size, mostly for the ions' polarisation beyond it. The motion and its forces are only those within the cell. An atom moves by 1.5 Å or more, even to the nearest copy of the final structure. Any error in DD-RSH-CAM's gap passes into these energies. So this capture's relaxation probably includes a step from one well to another, which one pair of parabolas doesn't describe, and no phonon energy, Huang–Rhys factor, barrier or width is given. This capture is at the level (0/−1), 5.95 eV above the valence-band top and 1.13 eV below the conduction-band bottom. That isn't among the levels above, since the state at a charge of 0 misses being stable by 0.02 eV where it comes nearest. In that state, with one unpaired electron and 67% of the atoms' spin on four Y, it has 4 Y at 2.27 to 2.50 Å, where O had 4 Y at 2.26 to 2.32 Å.", "That near the conduction-band bottom, and at so high a charge, (−1/−2) and (−2/−3) may not lie in the gap at all, given the error of the correction for the cell's size.", "In our tests on oxides of Zn, Cd or main-group metals, DD-RSH-CAM's gap was usually wider than the measured one, in nine of them by 0.7 eV on average. So this gap may be too wide, and levels may lie nearer one edge or both than is given.", "At a charge of −1, −2 and −3 it has moved so far that it is really an interstitial beside a vacancy."]}, "run_times": ["HSE06 single point, with a search for lower states, in our DFT code, 2 runs (80 atoms): 388 to 1,683 s each on 8 vCPUs (AMD EPYC, Intel Xeon).", "HSE06 relaxation, with a search for lower states, in our DFT code (80 atoms): 11 s on one H200.", "HSE06 band edges of the host in our DFT code (40 atoms): 54 s on 16 vCPUs (AMD EPYC).", "HSE06 relaxation of the host's own cell in our DFT code (40 atoms): 318 s on 8 vCPUs (Intel Xeon).", "HSE06 band edges of the host in our DFT code (40 atoms): 151 s on 8 vCPUs (Intel Xeon).", "HSE06 relaxation, with a search for lower states, in our DFT code, 7 runs (80 atoms): 909 to 3,834 s each on 8 vCPUs (AMD EPYC, Intel Xeon).", "DD-RSH-CAM single point, with a search for lower states, in our DFT code, 2 runs (80 atoms): 528 to 1,592 s each on 8 vCPUs (AMD EPYC, Intel Xeon).", "DD-RSH-CAM relaxation, with a search for lower states, in our DFT code (80 atoms): 16 s on one H200.", "DD-RSH-CAM band edges of the host in our DFT code (40 atoms): 93 s on 16 vCPUs (AMD EPYC).", "DD-RSH-CAM relaxation of the host's own cell in our DFT code (40 atoms): 278 s on 8 vCPUs (AMD EPYC).", "DD-RSH-CAM band edges of the host in our DFT code (40 atoms): 675 s on 8 vCPUs (Intel Xeon).", "DD-RSH-CAM relaxation, with a search for lower states, in our DFT code, 7 runs (80 atoms): 1,476 to 5,206 s each on 8 vCPUs (AMD EPYC, Intel Xeon).", "HSE06 single point of a reference in our DFT code, 2 runs (2 atoms): 5 to 10 s each on 8 vCPUs (AMD EPYC).", "r²SCAN single point, with a search for lower states, in our DFT code, 4 runs (80 atoms): 51 to 265 s each on 8 vCPUs (AMD EPYC, Intel Xeon).", "r²SCAN single point of a reference in our DFT code, 2 runs (2 atoms): 4 to 9 s each on 8 vCPUs (AMD EPYC)."]}